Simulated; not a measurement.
{"formula": "C15H13FN2S", "space_group": "P-1", "property": "spin–orbit splittings at the band edges", "method": {"name": "r²SCAN with spin–orbit coupling", "program": "dft", "known_error": "In our tests on 11 semiconductors with no atom heavier than tellurium, r²SCAN's split-off energies were typically 5% under the measured ones (in Carrier and Wei, arXiv:cond-mat/0403409), while its gaps are usually too narrow, and its spin splittings have had only one test against measurement (Sakano et al., arXiv:1205.3005)."}, "notes": ["The bands, and so the gap, were made self-consistent with spin–orbit coupling, with no atom moved.", "The crystal has an inversion, which with time reversal keeps every level twofold, so no band's spins are split.", "Coordinates of k are in the reciprocal axes of the conventional cell.", "The remaining notes are on the crystal's structure and ground state.", "In a crystal of molecules, the gap in r²SCAN+rVV10 was typically 35 to 45% narrower than by G₀W₀ in our tests."], "caution": "The crystal's structure or ground state is in some doubt; see the notes after the results.", "values": {"r²SCAN_gap_without_the_coupling_eV": 2.9, "r²SCAN_gap_with_the_coupling_eV": 2.9, "valence_top_at": "zone-boundary point k = (0.5, 0.5, −0.5)", "conduction_bottom_at": "zone-boundary point k = (0.5, 0.5, −0.5)", "valence_spin_splitting_meV": 0, "valence_spin_splitting_coefficient_α_eV_Å": 0, "conduction_spin_splitting_meV": 0, "conduction_spin_splitting_coefficient_α_eV_Å": 0}, "structure": {"cell": {"a": 8.081, "b": 8.894, "c": 9.632, "alpha": 111.24, "beta": 103.06, "gamma": 95.91}, "sites": [["C", "2i", 0.0016, 0.1363, 0.1991], ["C", "2i", 0.0445, 0.7366, 0.9845], ["C", "2i", 0.064, 0.7528, 0.3929], ["C", "2i", 0.0805, 0.6052, 0.4068], ["C", "2i", 0.1112, 0.8366, 0.9156], ["C", "2i", 0.128, 0.3323, 0.0605], ["C", "2i", 0.1792, 0.2031, 0.2426], ["C", "2i", 0.1956, 0.8917, 0.4659], ["C", "2i", 0.236, 0.5967, 0.4987], ["C", "2i", 0.2997, 0.9139, 0.9686], ["C", "2i", 0.3505, 0.8801, 0.5555], ["C", "2i", 0.3731, 0.7334, 0.5729], ["C", "2i", 0.4174, 0.3505, 0.236], ["C", "2i", 0.4572, 0.2722, 0.3376], ["C", "2i", 0.4831, 0.3329, 0.7469], ["H", "2i", -0.0259, 0.4995, 0.3456], ["H", "2i", 0.0427, 0.9417, 0.7469], ["H", "2i", 0.1303, 0.7167, 0.0775], ["H", "2i", 0.1867, 0.4062, 0.0096], ["H", "2i", 0.1804, 1.0045, 0.4502], ["H", "2i", 0.2523, 0.4817, 0.5096], ["H", "2i", 0.3194, 1.029, 0.9524], ["H", "2i", 0.3565, 0.9395, 0.091], ["H", "2i", 0.3714, 0.8329, 0.9013], ["H", "2i", 0.3799, 0.6704, 0.2399], ["H", "2i", 0.4333, 0.2694, 0.8115], ["H", "2i", 0.4097, 0.2758, 0.6247], ["H", "2i", 0.4577, 0.9854, 0.6113], ["N", "2i", 0.2376, 0.3024, 0.1731], ["N", "2i", 0.3115, 0.1836, 0.3414], ["S", "2i", 0.4552, 0.5437, 0.8345], ["F", "2i", 0.0869, 0.2385, 0.697]], "relaxed_in": "r²SCAN+rVV10", "starting_structure": "a measured one from the Crystallography Open Database"}, "ground_state": {"method": "r²SCAN+rVV10", "program": "dft", "energy_above_hull_meV_per_atom": 220, "magnetic_order": "none"}, "notes_on_the_results": {"notes": ["Without the coupling, neither edge is a threefold level that lies clear of the other bands, so no split-off energy is given.", "The remaining notes are on the crystal's structure and ground state.", "Its volume ends 9% smaller and its cell's a ends 7% shorter than in the measured structure from which it began. The calculation leaves out thermal and zero-point expansion."]}, "run_times": {"this_property": ["r²SCAN single point, 2 runs (64 atoms): 14 s (18 k-points) and 31 s (80 k-points) on 16 vCPUs (Intel Xeon).", "r²SCAN single point with band energies, 3 runs (64 atoms, 18 k-points): from 24 s (bands at 38 k-points) to 27 s (bands at 78 k-points) on 16 vCPUs (Intel Xeon), summing to 76 s.", "r²SCAN+SOC single point with band energies (64 atoms, 18 k-points, with a search for the band edges over many further k-points): 44 s on 16 vCPUs (Intel Xeon).", "Together these used 44 vCPU-minutes."]}}